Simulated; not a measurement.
{"series": "XPS lines: the vacancy at site 80 in a stack of amorphous HfO₂ on amorphous SiO₂, and in stacks of the same bonding, by the share of Zr among Hf and Zr", "what_changes": "the share of Zr among Hf and Zr. The atom with the hole differs too, as each member says", "about": "These values are gathered from the members' own records, and the series may have further members that aren't given here. A pair of members is compared in the methods that have both. The methods disagree on it if two put it in opposite orders, each by more than any stated margin, and it's otherwise too close to tell if one is within that margin. Signs are counted likewise. A percentage is null where the mean size is within the margin. Agreement between methods doesn't show that they're right.", "quantities": [{"quantity": "the change that the defect makes in an atom's Hf 4f binding energy, in eV, with the defect in charge 0", "methods_and_checks": [{"for": ["0%: a vacancy of O (built at O80), 2.7 Å into the amorphous HfO₂ from interface 1: Hf24, 2.1 Å from the defect's centre, with bonds to five O and one Hf"], "about": "XPS binding energies by ΔSCF in VASP 6.6.1, with plane waves to 420 eV and PAW potentials, in the screened hybrid HSE06, the meta-GGA r²SCAN and the GGA PBEsol, each self-consistent. A binding energy is the total energy with one core electron taken from one atom, less the ground state's, with the atoms held. The valence electrons relax about the hole. The hole is spherical and has no spin, and the other core electrons are frozen, so there are no multiplets, spin–orbit splittings, satellites or widths. The structures were relaxed beforehand in our DFT code's HSE06. The runs have the one k-point (¼, ¼, ¼). The electron leaves the cell, and the hole's periodic images are removed by this study's own solution of Komsa and Pasquarello's model, with the layers' calculated optical permittivities. That leaves a lone hole at its nearest interface, with the thick layer on each side going on for ever, and with any layer of under 8.5 Å between them as it is. No layer has free carriers. The defect has the lowest form that a search found near its site, from starts that were built by rule or proposed by learned potentials. It's named as it was built, and its bonds show what it became. Only a few of the added and near atoms have a hole. Most near ones were picked for a bond to an added atom or for the largest change of their potential in our DFT code, so they aren't typical. Each charge has the spin that a search for lower electronic states found in our DFT code, and keeps it with the hole. Of the charges that stayed at the defect, those given are up to three that HSE06 has lowest as the Fermi level crosses the gap of amorphous HfO₂, with the one at its top, and the neutral one of a bare O vacancy. None under −4 was tried, and those over +4 only for some impurities and added protons. The defect's own images are removed by that model too, with static permittivities, and its cell is lined up with the clean stack at the far atoms. Each binding energy is calculated as a difference from the same line in a gas. A shift uses no measured value. The valence edge of amorphous HfO₂ is its bulk's, at the layer's middle in the clean stack, in each functional's own bands, and a crystal's includes spin–orbit coupling. Its distance from this cell's last filled level is our DFT code's, with r²SCAN's for PBEsol. A measurement from the Fermi level is higher by that level's height over the edge. Against measurements, this study's HSE06 values (r²SCAN's at metals) were off on average by 0.32 eV (28.4%) in 55 shifts of atoms at interfaces or defects (with the right sign in 50 of the 51 of 0.3 eV or more), 0.33 eV (12.1%) in 16 shifts between layers (with the right sign in 16 of the 16 of 0.3 eV or more) and 0.42 eV (42% of a typical shift of 1 eV) in 38 lines counted from another element's or from a metal's Fermi level. Our marks are 25% with nine right signs in ten for each of the first two groups, and 0.5 eV for the third. By those, the first misses. Without GeO₂'s values, whose miss led us to change Ge's PAW file, the first group was 0.29 eV (26.6%) off, and the first misses. 49 more measured values have no calculated one. A measured peak's assignment to a bonding is itself often inferred, and some were measured on another shell, as Ga's and Ge's 3d. As a test of the frozen core, HSE06's shifts between gas molecules were set against all-electron ΔSCF in PySCF: Hf 4f was, on average over 3 shifts, 0.29 eV (21%) too large. Each value is one atom's, in one small model, and atoms of one bonding differ by a few tenths of an eV in a glass. The core is frozen but for the hole."}, {"for": ["50%: a vacancy of O (built at O80), 2.7 Å into the amorphous Hf₀.₅Zr₀.₅O₂ from interface 1: Hf24, 2.1 Å from the defect's centre, with bonds to five O and one Zr"], "about": "XPS binding energies by ΔSCF in VASP 6.6.1, with plane waves to 420 eV and PAW potentials, in the screened hybrid HSE06, the meta-GGA r²SCAN and the GGA PBEsol, each self-consistent. A binding energy is the total energy with one core electron taken from one atom, less the ground state's, with the atoms held. The valence electrons relax about the hole. The hole is spherical and has no spin, and the other core electrons are frozen, so there are no multiplets, spin–orbit splittings, satellites or widths. The structures were relaxed beforehand in our DFT code's HSE06. The runs have the one k-point (¼, ¼, ¼). The electron leaves the cell, and the hole's periodic images are removed by this study's own solution of Komsa and Pasquarello's model, with the layers' calculated optical permittivities. That leaves a lone hole at its nearest interface, with the thick layer on each side going on for ever, and with any layer of under 8.5 Å between them as it is. No layer has free carriers. The defect has the lowest form that a search found near its site, from starts that were built by rule or proposed by learned potentials. It's named as it was built, and its bonds show what it became. Only a few of the added and near atoms have a hole. Most near ones were picked for a bond to an added atom or for the largest change of their potential in our DFT code, so they aren't typical. Each charge has the spin that a search for lower electronic states found in our DFT code, and keeps it with the hole. Of the charges that stayed at the defect, those given are up to three that HSE06 has lowest as the Fermi level crosses the gap of amorphous Hf₀.₅Zr₀.₅O₂, with the one at its top, and the neutral one of a bare O vacancy. None under −4 was tried, and those over +4 only for some impurities and added protons. The defect's own images are removed by that model too, with static permittivities, and its cell is lined up with the clean stack at the far atoms. Each binding energy is calculated as a difference from the same line in a gas. A shift uses no measured value. The valence edge of amorphous Hf₀.₅Zr₀.₅O₂ is its bulk's, at the layer's middle in the clean stack, in each functional's own bands, and a crystal's includes spin–orbit coupling. Its distance from this cell's last filled level is our DFT code's, with r²SCAN's for PBEsol. A measurement from the Fermi level is higher by that level's height over the edge. Against measurements, this study's HSE06 values (r²SCAN's at metals) were off on average by 0.32 eV (28.4%) in 55 shifts of atoms at interfaces or defects (with the right sign in 50 of the 51 of 0.3 eV or more), 0.33 eV (12.1%) in 16 shifts between layers (with the right sign in 16 of the 16 of 0.3 eV or more) and 0.42 eV (42% of a typical shift of 1 eV) in 38 lines counted from another element's or from a metal's Fermi level. Our marks are 25% with nine right signs in ten for each of the first two groups, and 0.5 eV for the third. By those, the first misses. Without GeO₂'s values, whose miss led us to change Ge's PAW file, the first group was 0.29 eV (26.6%) off, and the first misses. 49 more measured values have no calculated one. A measured peak's assignment to a bonding is itself often inferred, and some were measured on another shell, as Ga's and Ge's 3d. As a test of the frozen core, HSE06's shifts between gas molecules were set against all-electron ΔSCF in PySCF: Hf 4f was, on average over 3 shifts, 0.29 eV (21%) too large. Each value is one atom's, in one small model, and atoms of one bonding differ by a few tenths of an eV in a glass. The core is frozen but for the hole."}], "members": [{"member": "0%: a vacancy of O (built at O80), 2.7 Å into the amorphous HfO₂ from interface 1: Hf24, 2.1 Å from the defect's centre, with bonds to five O and one Hf", "r²SCAN": -0.78, "PBEsol": -0.62}, {"member": "50%: a vacancy of O (built at O80), 2.7 Å into the amorphous Hf₀.₅Zr₀.₅O₂ from interface 1: Hf24, 2.1 Å from the defect's centre, with bonds to five O and one Zr", "HSE06": -0.84, "r²SCAN": -0.79, "PBEsol": -0.63}]}, {"quantity": "the change that the defect makes in an atom's Hf 4f binding energy, in eV, with the defect in charge +2", "methods_and_checks": [{"for": ["0%: a vacancy of O (built at O80), 2.7 Å into the amorphous HfO₂ from interface 1: Hf24, 2.4 Å from the defect's centre, with bonds to five O"], "about": "XPS binding energies by ΔSCF in VASP 6.6.1, with plane waves to 420 eV and PAW potentials, in the screened hybrid HSE06, the meta-GGA r²SCAN and the GGA PBEsol, each self-consistent. A binding energy is the total energy with one core electron taken from one atom, less the ground state's, with the atoms held. The valence electrons relax about the hole. The hole is spherical and has no spin, and the other core electrons are frozen, so there are no multiplets, spin–orbit splittings, satellites or widths. The structures were relaxed beforehand in our DFT code's HSE06. The runs have the one k-point (¼, ¼, ¼). The electron leaves the cell, and the hole's periodic images are removed by this study's own solution of Komsa and Pasquarello's model, with the layers' calculated optical permittivities. That leaves a lone hole at its nearest interface, with the thick layer on each side going on for ever, and with any layer of under 8.5 Å between them as it is. No layer has free carriers. The defect has the lowest form that a search found near its site, from starts that were built by rule or proposed by learned potentials. It's named as it was built, and its bonds show what it became. Only a few of the added and near atoms have a hole. Most near ones were picked for a bond to an added atom or for the largest change of their potential in our DFT code, so they aren't typical. Each charge has the spin that a search for lower electronic states found in our DFT code, and keeps it with the hole. Of the charges that stayed at the defect, those given are up to three that HSE06 has lowest as the Fermi level crosses the gap of amorphous HfO₂, with the one at its top, and the neutral one of a bare O vacancy. None under −4 was tried, and those over +4 only for some impurities and added protons. The defect's own images are removed by that model too, with static permittivities, and its cell is lined up with the clean stack at the far atoms. Each binding energy is calculated as a difference from the same line in a gas. A shift uses no measured value. The valence edge of amorphous HfO₂ is its bulk's, at the layer's middle in the clean stack, in each functional's own bands, and a crystal's includes spin–orbit coupling. Its distance from this cell's last filled level is our DFT code's, with r²SCAN's for PBEsol. A measurement from the Fermi level is higher by that level's height over the edge. Against measurements, this study's HSE06 values (r²SCAN's at metals) were off on average by 0.32 eV (28.4%) in 55 shifts of atoms at interfaces or defects (with the right sign in 50 of the 51 of 0.3 eV or more), 0.33 eV (12.1%) in 16 shifts between layers (with the right sign in 16 of the 16 of 0.3 eV or more) and 0.42 eV (42% of a typical shift of 1 eV) in 38 lines counted from another element's or from a metal's Fermi level. Our marks are 25% with nine right signs in ten for each of the first two groups, and 0.5 eV for the third. By those, the first misses. Without GeO₂'s values, whose miss led us to change Ge's PAW file, the first group was 0.29 eV (26.6%) off, and the first misses. 49 more measured values have no calculated one. A measured peak's assignment to a bonding is itself often inferred, and some were measured on another shell, as Ga's and Ge's 3d. As a test of the frozen core, HSE06's shifts between gas molecules were set against all-electron ΔSCF in PySCF: Hf 4f was, on average over 3 shifts, 0.29 eV (21%) too large. Each value is one atom's, in one small model, and atoms of one bonding differ by a few tenths of an eV in a glass. The core is frozen but for the hole."}, {"for": ["50%: a vacancy of O (built at O80), 2.7 Å into the amorphous Hf₀.₅Zr₀.₅O₂ from interface 1: Hf24, 2.6 Å from the defect's centre, with bonds to six O"], "about": "XPS binding energies by ΔSCF in VASP 6.6.1, with plane waves to 420 eV and PAW potentials, in the screened hybrid HSE06, the meta-GGA r²SCAN and the GGA PBEsol, each self-consistent. A binding energy is the total energy with one core electron taken from one atom, less the ground state's, with the atoms held. The valence electrons relax about the hole. The hole is spherical and has no spin, and the other core electrons are frozen, so there are no multiplets, spin–orbit splittings, satellites or widths. The structures were relaxed beforehand in our DFT code's HSE06. The runs have the one k-point (¼, ¼, ¼). The electron leaves the cell, and the hole's periodic images are removed by this study's own solution of Komsa and Pasquarello's model, with the layers' calculated optical permittivities. That leaves a lone hole at its nearest interface, with the thick layer on each side going on for ever, and with any layer of under 8.5 Å between them as it is. No layer has free carriers. The defect has the lowest form that a search found near its site, from starts that were built by rule or proposed by learned potentials. It's named as it was built, and its bonds show what it became. Only a few of the added and near atoms have a hole. Most near ones were picked for a bond to an added atom or for the largest change of their potential in our DFT code, so they aren't typical. Each charge has the spin that a search for lower electronic states found in our DFT code, and keeps it with the hole. Of the charges that stayed at the defect, those given are up to three that HSE06 has lowest as the Fermi level crosses the gap of amorphous Hf₀.₅Zr₀.₅O₂, with the one at its top, and the neutral one of a bare O vacancy. None under −4 was tried, and those over +4 only for some impurities and added protons. The defect's own images are removed by that model too, with static permittivities, and its cell is lined up with the clean stack at the far atoms. Each binding energy is calculated as a difference from the same line in a gas. A shift uses no measured value. The valence edge of amorphous Hf₀.₅Zr₀.₅O₂ is its bulk's, at the layer's middle in the clean stack, in each functional's own bands, and a crystal's includes spin–orbit coupling. Its distance from this cell's last filled level is our DFT code's, with r²SCAN's for PBEsol. A measurement from the Fermi level is higher by that level's height over the edge. Against measurements, this study's HSE06 values (r²SCAN's at metals) were off on average by 0.32 eV (28.4%) in 55 shifts of atoms at interfaces or defects (with the right sign in 50 of the 51 of 0.3 eV or more), 0.33 eV (12.1%) in 16 shifts between layers (with the right sign in 16 of the 16 of 0.3 eV or more) and 0.42 eV (42% of a typical shift of 1 eV) in 38 lines counted from another element's or from a metal's Fermi level. Our marks are 25% with nine right signs in ten for each of the first two groups, and 0.5 eV for the third. By those, the first misses. Without GeO₂'s values, whose miss led us to change Ge's PAW file, the first group was 0.29 eV (26.6%) off, and the first misses. 49 more measured values have no calculated one. A measured peak's assignment to a bonding is itself often inferred, and some were measured on another shell, as Ga's and Ge's 3d. As a test of the frozen core, HSE06's shifts between gas molecules were set against all-electron ΔSCF in PySCF: Hf 4f was, on average over 3 shifts, 0.29 eV (21%) too large. Each value is one atom's, in one small model, and atoms of one bonding differ by a few tenths of an eV in a glass. The core is frozen but for the hole."}], "members": [{"member": "0%: a vacancy of O (built at O80), 2.7 Å into the amorphous HfO₂ from interface 1: Hf24, 2.4 Å from the defect's centre, with bonds to five O", "note": "With the defect in charge +2, 8 bonds beyond the defect's own atoms have formed or broken, so the changes include a rearrangement of the stack.", "HSE06": 0.8}, {"member": "50%: a vacancy of O (built at O80), 2.7 Å into the amorphous Hf₀.₅Zr₀.₅O₂ from interface 1: Hf24, 2.6 Å from the defect's centre, with bonds to six O", "note": "With the defect in charge +2, Zr3 lies 1.5 Å from its own site in the clean stack; 14 bonds beyond the defect's own atoms have formed or broken, so the changes include a rearrangement of the stack.", "PBEsol": 0.9}]}, {"quantity": "the change that the defect makes in an atom's O 1s binding energy, in eV, with the defect in charge +2", "methods_and_checks": [{"for": ["0%: a vacancy of O (built at O80), 2.7 Å into the amorphous HfO₂ from interface 1: O191, 2.3 Å from the defect's centre, with bonds to two Hf and one Si", "0%: a vacancy of O (built at O80), 2.7 Å into the amorphous HfO₂ from interface 1: O79, 1.8 Å from the defect's centre, with bonds to three Hf"], "about": "XPS binding energies by ΔSCF in VASP 6.6.1, with plane waves to 420 eV and PAW potentials, in the screened hybrid HSE06, the meta-GGA r²SCAN and the GGA PBEsol, each self-consistent. A binding energy is the total energy with one core electron taken from one atom, less the ground state's, with the atoms held. The valence electrons relax about the hole. The hole is spherical and has no spin, and the other core electrons are frozen, so there are no multiplets, spin–orbit splittings, satellites or widths. The structures were relaxed beforehand in our DFT code's HSE06. The runs have the one k-point (¼, ¼, ¼). The electron leaves the cell, and the hole's periodic images are removed by this study's own solution of Komsa and Pasquarello's model, with the layers' calculated optical permittivities. That leaves a lone hole at its nearest interface, with the thick layer on each side going on for ever, and with any layer of under 8.5 Å between them as it is. No layer has free carriers. The defect has the lowest form that a search found near its site, from starts that were built by rule or proposed by learned potentials. It's named as it was built, and its bonds show what it became. Only a few of the added and near atoms have a hole. Most near ones were picked for a bond to an added atom or for the largest change of their potential in our DFT code, so they aren't typical. Each charge has the spin that a search for lower electronic states found in our DFT code, and keeps it with the hole. Of the charges that stayed at the defect, those given are up to three that HSE06 has lowest as the Fermi level crosses the gap of amorphous HfO₂, with the one at its top, and the neutral one of a bare O vacancy. None under −4 was tried, and those over +4 only for some impurities and added protons. The defect's own images are removed by that model too, with static permittivities, and its cell is lined up with the clean stack at the far atoms. Each binding energy is calculated as a difference from the same line in a gas, and put on an absolute scale by the measured O 1s at 539.9 eV in H₂O (as given in Huang, J. Chem. Theory Comput., 20, 7990, 2024). A shift uses no measured value. The valence edge of amorphous HfO₂ is its bulk's, at the layer's middle in the clean stack, in each functional's own bands, and a crystal's includes spin–orbit coupling. Its distance from this cell's last filled level is our DFT code's, with r²SCAN's for PBEsol. A measurement from the Fermi level is higher by that level's height over the edge. Against measurements, this study's HSE06 values (r²SCAN's at metals) were off on average by 0.32 eV (28.4%) in 55 shifts of atoms at interfaces or defects (with the right sign in 50 of the 51 of 0.3 eV or more), 0.33 eV (12.1%) in 16 shifts between layers (with the right sign in 16 of the 16 of 0.3 eV or more) and 0.42 eV (42% of a typical shift of 1 eV) in 38 lines counted from another element's or from a metal's Fermi level. Our marks are 25% with nine right signs in ten for each of the first two groups, and 0.5 eV for the third. By those, the first misses. Without GeO₂'s values, whose miss led us to change Ge's PAW file, the first group was 0.29 eV (26.6%) off, and the first misses. 49 more measured values have no calculated one. A measured peak's assignment to a bonding is itself often inferred, and some were measured on another shell, as Ga's and Ge's 3d. Of the shifts in the first two groups, O's 12 were 0.50 eV (32.1%) off. As a test of the frozen core, HSE06's shifts between gas molecules were set against all-electron ΔSCF in PySCF: O 1s was, on average over 15 shifts, 0.02 eV (1%) off. Each value is one atom's, in one small model, and atoms of one bonding differ by a few tenths of an eV in a glass. The core is frozen but for the hole."}, {"for": ["100%: a vacancy of O (built at O80), 2.8 Å into the amorphous ZrO₂ from interface 1: O161, 4.8 Å from the defect's centre, with bonds to two Zr and one Si", "100%: a vacancy of O (built at O80), 2.8 Å into the amorphous ZrO₂ from interface 1: O210, 3.3 Å from the defect's centre, with bonds to three Zr", "100%: a vacancy of O (built at O80), 2.8 Å into the amorphous ZrO₂ from interface 1: O222, 1.6 Å from the defect's centre, with bonds to three Zr"], "about": "XPS binding energies by ΔSCF in VASP 6.6.1, with plane waves to 420 eV and PAW potentials, in the screened hybrid HSE06, the meta-GGA r²SCAN and the GGA PBEsol, each self-consistent. A binding energy is the total energy with one core electron taken from one atom, less the ground state's, with the atoms held. The valence electrons relax about the hole. The hole is spherical and has no spin, and the other core electrons are frozen, so there are no multiplets, spin–orbit splittings, satellites or widths. The structures were relaxed beforehand in our DFT code's HSE06. The runs have the one k-point (¼, ¼, ¼). The electron leaves the cell, and the hole's periodic images are removed by this study's own solution of Komsa and Pasquarello's model, with the layers' calculated optical permittivities. That leaves a lone hole at its nearest interface, with the thick layer on each side going on for ever, and with any layer of under 8.5 Å between them as it is. No layer has free carriers. The defect has the lowest form that a search found near its site, from starts that were built by rule or proposed by learned potentials. It's named as it was built, and its bonds show what it became. Only a few of the added and near atoms have a hole. Most near ones were picked for a bond to an added atom or for the largest change of their potential in our DFT code, so they aren't typical. Each charge has the spin that a search for lower electronic states found in our DFT code, and keeps it with the hole. Of the charges that stayed at the defect, those given are up to three that HSE06 has lowest as the Fermi level crosses the gap of amorphous ZrO₂, with the one at its top, and the neutral one of a bare O vacancy. None under −4 was tried, and those over +4 only for some impurities and added protons. The defect's own images are removed by that model too, with static permittivities, and its cell is lined up with the clean stack at the far atoms. Each binding energy is calculated as a difference from the same line in a gas, and put on an absolute scale by the measured O 1s at 539.9 eV in H₂O (as given in Huang, J. Chem. Theory Comput., 20, 7990, 2024). A shift uses no measured value. The valence edge of amorphous ZrO₂ is its bulk's, at the layer's middle in the clean stack, in each functional's own bands, and a crystal's includes spin–orbit coupling. Its distance from this cell's last filled level is our DFT code's, with r²SCAN's for PBEsol. A measurement from the Fermi level is higher by that level's height over the edge. Against measurements, this study's HSE06 values (r²SCAN's at metals) were off on average by 0.32 eV (28.4%) in 55 shifts of atoms at interfaces or defects (with the right sign in 50 of the 51 of 0.3 eV or more), 0.33 eV (12.1%) in 16 shifts between layers (with the right sign in 16 of the 16 of 0.3 eV or more) and 0.42 eV (42% of a typical shift of 1 eV) in 38 lines counted from another element's or from a metal's Fermi level. Our marks are 25% with nine right signs in ten for each of the first two groups, and 0.5 eV for the third. By those, the first misses. Without GeO₂'s values, whose miss led us to change Ge's PAW file, the first group was 0.29 eV (26.6%) off, and the first misses. 49 more measured values have no calculated one. A measured peak's assignment to a bonding is itself often inferred, and some were measured on another shell, as Ga's and Ge's 3d. Of the shifts in the first two groups, O's 12 were 0.50 eV (32.1%) off. As a test of the frozen core, HSE06's shifts between gas molecules were set against all-electron ΔSCF in PySCF: O 1s was, on average over 15 shifts, 0.02 eV (1%) off. Each value is one atom's, in one small model, and atoms of one bonding differ by a few tenths of an eV in a glass. The core is frozen but for the hole."}, {"for": ["50%: a vacancy of O (built at O80), 2.7 Å into the amorphous Hf₀.₅Zr₀.₅O₂ from interface 1: O210, 3.5 Å from the defect's centre, with bonds to two Zr and one Hf", "50%: a vacancy of O (built at O80), 2.7 Å into the amorphous Hf₀.₅Zr₀.₅O₂ from interface 1: O79, 1.5 Å from the defect's centre, with bonds to two Zr and one Hf"], "about": "XPS binding energies by ΔSCF in VASP 6.6.1, with plane waves to 420 eV and PAW potentials, in the screened hybrid HSE06, the meta-GGA r²SCAN and the GGA PBEsol, each self-consistent. A binding energy is the total energy with one core electron taken from one atom, less the ground state's, with the atoms held. The valence electrons relax about the hole. The hole is spherical and has no spin, and the other core electrons are frozen, so there are no multiplets, spin–orbit splittings, satellites or widths. The structures were relaxed beforehand in our DFT code's HSE06. The runs have the one k-point (¼, ¼, ¼). The electron leaves the cell, and the hole's periodic images are removed by this study's own solution of Komsa and Pasquarello's model, with the layers' calculated optical permittivities. That leaves a lone hole at its nearest interface, with the thick layer on each side going on for ever, and with any layer of under 8.5 Å between them as it is. No layer has free carriers. The defect has the lowest form that a search found near its site, from starts that were built by rule or proposed by learned potentials. It's named as it was built, and its bonds show what it became. Only a few of the added and near atoms have a hole. Most near ones were picked for a bond to an added atom or for the largest change of their potential in our DFT code, so they aren't typical. Each charge has the spin that a search for lower electronic states found in our DFT code, and keeps it with the hole. Of the charges that stayed at the defect, those given are up to three that HSE06 has lowest as the Fermi level crosses the gap of amorphous Hf₀.₅Zr₀.₅O₂, with the one at its top, and the neutral one of a bare O vacancy. None under −4 was tried, and those over +4 only for some impurities and added protons. The defect's own images are removed by that model too, with static permittivities, and its cell is lined up with the clean stack at the far atoms. Each binding energy is calculated as a difference from the same line in a gas, and put on an absolute scale by the measured O 1s at 539.9 eV in H₂O (as given in Huang, J. Chem. Theory Comput., 20, 7990, 2024). A shift uses no measured value. The valence edge of amorphous Hf₀.₅Zr₀.₅O₂ is its bulk's, at the layer's middle in the clean stack, in each functional's own bands, and a crystal's includes spin–orbit coupling. Its distance from this cell's last filled level is our DFT code's, with r²SCAN's for PBEsol. A measurement from the Fermi level is higher by that level's height over the edge. Against measurements, this study's HSE06 values (r²SCAN's at metals) were off on average by 0.32 eV (28.4%) in 55 shifts of atoms at interfaces or defects (with the right sign in 50 of the 51 of 0.3 eV or more), 0.33 eV (12.1%) in 16 shifts between layers (with the right sign in 16 of the 16 of 0.3 eV or more) and 0.42 eV (42% of a typical shift of 1 eV) in 38 lines counted from another element's or from a metal's Fermi level. Our marks are 25% with nine right signs in ten for each of the first two groups, and 0.5 eV for the third. By those, the first misses. Without GeO₂'s values, whose miss led us to change Ge's PAW file, the first group was 0.29 eV (26.6%) off, and the first misses. 49 more measured values have no calculated one. A measured peak's assignment to a bonding is itself often inferred, and some were measured on another shell, as Ga's and Ge's 3d. Of the shifts in the first two groups, O's 12 were 0.50 eV (32.1%) off. As a test of the frozen core, HSE06's shifts between gas molecules were set against all-electron ΔSCF in PySCF: O 1s was, on average over 15 shifts, 0.02 eV (1%) off. Each value is one atom's, in one small model, and atoms of one bonding differ by a few tenths of an eV in a glass. The core is frozen but for the hole."}], "members": [{"member": "0%: a vacancy of O (built at O80), 2.7 Å into the amorphous HfO₂ from interface 1: O191, 2.3 Å from the defect's centre, with bonds to two Hf and one Si", "note": "With the defect in charge +2, 8 bonds beyond the defect's own atoms have formed or broken, so the changes include a rearrangement of the stack."}, {"member": "0%: a vacancy of O (built at O80), 2.7 Å into the amorphous HfO₂ from interface 1: O79, 1.8 Å from the defect's centre, with bonds to three Hf", "note": "With the defect in charge +2, 8 bonds beyond the defect's own atoms have formed or broken, so the changes include a rearrangement of the stack."}, {"member": "100%: a vacancy of O (built at O80), 2.8 Å into the amorphous ZrO₂ from interface 1: O161, 4.8 Å from the defect's centre, with bonds to two Zr and one Si", "note": "With the defect in charge +2, O222 lies 1.3 Å from its own site in the clean stack; 15 bonds beyond the defect's own atoms have formed or broken, so the changes include a rearrangement of the stack."}, {"member": "100%: a vacancy of O (built at O80), 2.8 Å into the amorphous ZrO₂ from interface 1: O210, 3.3 Å from the defect's centre, with bonds to three Zr", "note": "With the defect in charge +2, O222 lies 1.3 Å from its own site in the clean stack; 15 bonds beyond the defect's own atoms have formed or broken, so the changes include a rearrangement of the stack."}, {"member": "100%: a vacancy of O (built at O80), 2.8 Å into the amorphous ZrO₂ from interface 1: O222, 1.6 Å from the defect's centre, with bonds to three Zr", "note": "With the defect in charge +2, O222 lies 1.3 Å from its own site in the clean stack; 15 bonds beyond the defect's own atoms have formed or broken, so the changes include a rearrangement of the stack."}, {"member": "50%: a vacancy of O (built at O80), 2.7 Å into the amorphous Hf₀.₅Zr₀.₅O₂ from interface 1: O210, 3.5 Å from the defect's centre, with bonds to two Zr and one Hf", "note": "With the defect in charge +2, Zr3 lies 1.5 Å from its own site in the clean stack; 14 bonds beyond the defect's own atoms have formed or broken, so the changes include a rearrangement of the stack."}, {"member": "50%: a vacancy of O (built at O80), 2.7 Å into the amorphous Hf₀.₅Zr₀.₅O₂ from interface 1: O79, 1.5 Å from the defect's centre, with bonds to two Zr and one Hf", "note": "With the defect in charge +2, Zr3 lies 1.5 Å from its own site in the clean stack; 14 bonds beyond the defect's own atoms have formed or broken, so the changes include a rearrangement of the stack."}]}, {"quantity": "the change that the defect makes in an atom's O 1s binding energy, in eV, with the defect in charge +1", "methods_and_checks": [{"for": ["0%: a vacancy of O (built at O80), 2.7 Å into the amorphous HfO₂ from interface 1: O191, 2.3 Å from the defect's centre, with bonds to two Hf and one Si", "0%: a vacancy of O (built at O80), 2.7 Å into the amorphous HfO₂ from interface 1: O79, 2.0 Å from the defect's centre, with bonds to three Hf"], "about": "XPS binding energies by ΔSCF in VASP 6.6.1, with plane waves to 420 eV and PAW potentials, in the screened hybrid HSE06, the meta-GGA r²SCAN and the GGA PBEsol, each self-consistent. A binding energy is the total energy with one core electron taken from one atom, less the ground state's, with the atoms held. The valence electrons relax about the hole. The hole is spherical and has no spin, and the other core electrons are frozen, so there are no multiplets, spin–orbit splittings, satellites or widths. The structures were relaxed beforehand in our DFT code's HSE06. The runs have the one k-point (¼, ¼, ¼). The electron leaves the cell, and the hole's periodic images are removed by this study's own solution of Komsa and Pasquarello's model, with the layers' calculated optical permittivities. That leaves a lone hole at its nearest interface, with the thick layer on each side going on for ever, and with any layer of under 8.5 Å between them as it is. No layer has free carriers. The defect has the lowest form that a search found near its site, from starts that were built by rule or proposed by learned potentials. It's named as it was built, and its bonds show what it became. Only a few of the added and near atoms have a hole. Most near ones were picked for a bond to an added atom or for the largest change of their potential in our DFT code, so they aren't typical. Each charge has the spin that a search for lower electronic states found in our DFT code, and keeps it with the hole. Of the charges that stayed at the defect, those given are up to three that HSE06 has lowest as the Fermi level crosses the gap of amorphous HfO₂, with the one at its top, and the neutral one of a bare O vacancy. None under −4 was tried, and those over +4 only for some impurities and added protons. The defect's own images are removed by that model too, with static permittivities, and its cell is lined up with the clean stack at the far atoms. Each binding energy is calculated as a difference from the same line in a gas, and put on an absolute scale by the measured O 1s at 539.9 eV in H₂O (as given in Huang, J. Chem. Theory Comput., 20, 7990, 2024). A shift uses no measured value. The valence edge of amorphous HfO₂ is its bulk's, at the layer's middle in the clean stack, in each functional's own bands, and a crystal's includes spin–orbit coupling. Its distance from this cell's last filled level is our DFT code's, with r²SCAN's for PBEsol. A measurement from the Fermi level is higher by that level's height over the edge. Against measurements, this study's HSE06 values (r²SCAN's at metals) were off on average by 0.32 eV (28.4%) in 55 shifts of atoms at interfaces or defects (with the right sign in 50 of the 51 of 0.3 eV or more), 0.33 eV (12.1%) in 16 shifts between layers (with the right sign in 16 of the 16 of 0.3 eV or more) and 0.42 eV (42% of a typical shift of 1 eV) in 38 lines counted from another element's or from a metal's Fermi level. Our marks are 25% with nine right signs in ten for each of the first two groups, and 0.5 eV for the third. By those, the first misses. Without GeO₂'s values, whose miss led us to change Ge's PAW file, the first group was 0.29 eV (26.6%) off, and the first misses. 49 more measured values have no calculated one. A measured peak's assignment to a bonding is itself often inferred, and some were measured on another shell, as Ga's and Ge's 3d. Of the shifts in the first two groups, O's 12 were 0.50 eV (32.1%) off. As a test of the frozen core, HSE06's shifts between gas molecules were set against all-electron ΔSCF in PySCF: O 1s was, on average over 15 shifts, 0.02 eV (1%) off. Each value is one atom's, in one small model, and atoms of one bonding differ by a few tenths of an eV in a glass. The core is frozen but for the hole."}, {"for": ["100%: a vacancy of O (built at O80), 2.8 Å into the amorphous ZrO₂ from interface 1: O161, 4.9 Å from the defect's centre, with bonds to two Zr and one Si", "100%: a vacancy of O (built at O80), 2.8 Å into the amorphous ZrO₂ from interface 1: O210, 3.3 Å from the defect's centre, with bonds to three Zr", "100%: a vacancy of O (built at O80), 2.8 Å into the amorphous ZrO₂ from interface 1: O222, 1.6 Å from the defect's centre, with bonds to three Zr"], "about": "XPS binding energies by ΔSCF in VASP 6.6.1, with plane waves to 420 eV and PAW potentials, in the screened hybrid HSE06, the meta-GGA r²SCAN and the GGA PBEsol, each self-consistent. A binding energy is the total energy with one core electron taken from one atom, less the ground state's, with the atoms held. The valence electrons relax about the hole. The hole is spherical and has no spin, and the other core electrons are frozen, so there are no multiplets, spin–orbit splittings, satellites or widths. The structures were relaxed beforehand in our DFT code's HSE06. The runs have the one k-point (¼, ¼, ¼). The electron leaves the cell, and the hole's periodic images are removed by this study's own solution of Komsa and Pasquarello's model, with the layers' calculated optical permittivities. That leaves a lone hole at its nearest interface, with the thick layer on each side going on for ever, and with any layer of under 8.5 Å between them as it is. No layer has free carriers. The defect has the lowest form that a search found near its site, from starts that were built by rule or proposed by learned potentials. It's named as it was built, and its bonds show what it became. Only a few of the added and near atoms have a hole. Most near ones were picked for a bond to an added atom or for the largest change of their potential in our DFT code, so they aren't typical. Each charge has the spin that a search for lower electronic states found in our DFT code, and keeps it with the hole. Of the charges that stayed at the defect, those given are up to three that HSE06 has lowest as the Fermi level crosses the gap of amorphous ZrO₂, with the one at its top, and the neutral one of a bare O vacancy. None under −4 was tried, and those over +4 only for some impurities and added protons. The defect's own images are removed by that model too, with static permittivities, and its cell is lined up with the clean stack at the far atoms. Each binding energy is calculated as a difference from the same line in a gas, and put on an absolute scale by the measured O 1s at 539.9 eV in H₂O (as given in Huang, J. Chem. Theory Comput., 20, 7990, 2024). A shift uses no measured value. The valence edge of amorphous ZrO₂ is its bulk's, at the layer's middle in the clean stack, in each functional's own bands, and a crystal's includes spin–orbit coupling. Its distance from this cell's last filled level is our DFT code's, with r²SCAN's for PBEsol. A measurement from the Fermi level is higher by that level's height over the edge. Against measurements, this study's HSE06 values (r²SCAN's at metals) were off on average by 0.32 eV (28.4%) in 55 shifts of atoms at interfaces or defects (with the right sign in 50 of the 51 of 0.3 eV or more), 0.33 eV (12.1%) in 16 shifts between layers (with the right sign in 16 of the 16 of 0.3 eV or more) and 0.42 eV (42% of a typical shift of 1 eV) in 38 lines counted from another element's or from a metal's Fermi level. Our marks are 25% with nine right signs in ten for each of the first two groups, and 0.5 eV for the third. By those, the first misses. Without GeO₂'s values, whose miss led us to change Ge's PAW file, the first group was 0.29 eV (26.6%) off, and the first misses. 49 more measured values have no calculated one. A measured peak's assignment to a bonding is itself often inferred, and some were measured on another shell, as Ga's and Ge's 3d. Of the shifts in the first two groups, O's 12 were 0.50 eV (32.1%) off. As a test of the frozen core, HSE06's shifts between gas molecules were set against all-electron ΔSCF in PySCF: O 1s was, on average over 15 shifts, 0.02 eV (1%) off. Each value is one atom's, in one small model, and atoms of one bonding differ by a few tenths of an eV in a glass. The core is frozen but for the hole."}], "members": [{"member": "0%: a vacancy of O (built at O80), 2.7 Å into the amorphous HfO₂ from interface 1: O191, 2.3 Å from the defect's centre, with bonds to two Hf and one Si", "note": "With the defect in charge +1, 5 bonds beyond the defect's own atoms have formed or broken, so the changes include a rearrangement of the stack.", "HSE06": 0.86, "PBEsol": 0.79}, {"member": "0%: a vacancy of O (built at O80), 2.7 Å into the amorphous HfO₂ from interface 1: O79, 2.0 Å from the defect's centre, with bonds to three Hf", "note": "With the defect in charge +1, 5 bonds beyond the defect's own atoms have formed or broken, so the changes include a rearrangement of the stack.", "PBEsol": 0.56}, {"member": "100%: a vacancy of O (built at O80), 2.8 Å into the amorphous ZrO₂ from interface 1: O161, 4.9 Å from the defect's centre, with bonds to two Zr and one Si", "note": "With the defect in charge +1, Zr24 lies 1.5 Å from its own site in the clean stack; O222 lies 1.4 Å from its own site in the clean stack; 12 bonds beyond the defect's own atoms have formed or broken, so the changes include a rearrangement of the stack.", "r²SCAN": 0.79}, {"member": "100%: a vacancy of O (built at O80), 2.8 Å into the amorphous ZrO₂ from interface 1: O210, 3.3 Å from the defect's centre, with bonds to three Zr", "note": "With the defect in charge +1, Zr24 lies 1.5 Å from its own site in the clean stack; O222 lies 1.4 Å from its own site in the clean stack; 12 bonds beyond the defect's own atoms have formed or broken, so the changes include a rearrangement of the stack.", "HSE06": 0.65, "PBEsol": 0.58}, {"member": "100%: a vacancy of O (built at O80), 2.8 Å into the amorphous ZrO₂ from interface 1: O222, 1.6 Å from the defect's centre, with bonds to three Zr", "note": "With the defect in charge +1, Zr24 lies 1.5 Å from its own site in the clean stack; O222 lies 1.4 Å from its own site in the clean stack; 12 bonds beyond the defect's own atoms have formed or broken, so the changes include a rearrangement of the stack.", "HSE06": -0.41, "PBEsol": -0.3}]}, {"quantity": "the change that the defect makes in an atom's O 1s binding energy, in eV, with the defect in charge 0", "methods_and_checks": [{"for": ["0%: a vacancy of O (built at O80), 2.7 Å into the amorphous HfO₂ from interface 1: O191, 2.4 Å from the defect's centre, with bonds to two Hf and one Si", "0%: a vacancy of O (built at O80), 2.7 Å into the amorphous HfO₂ from interface 1: O79, 2.0 Å from the defect's centre, with bonds to three Hf"], "about": "XPS binding energies by ΔSCF in VASP 6.6.1, with plane waves to 420 eV and PAW potentials, in the screened hybrid HSE06, the meta-GGA r²SCAN and the GGA PBEsol, each self-consistent. A binding energy is the total energy with one core electron taken from one atom, less the ground state's, with the atoms held. The valence electrons relax about the hole. The hole is spherical and has no spin, and the other core electrons are frozen, so there are no multiplets, spin–orbit splittings, satellites or widths. The structures were relaxed beforehand in our DFT code's HSE06. The runs have the one k-point (¼, ¼, ¼). The electron leaves the cell, and the hole's periodic images are removed by this study's own solution of Komsa and Pasquarello's model, with the layers' calculated optical permittivities. That leaves a lone hole at its nearest interface, with the thick layer on each side going on for ever, and with any layer of under 8.5 Å between them as it is. No layer has free carriers. The defect has the lowest form that a search found near its site, from starts that were built by rule or proposed by learned potentials. It's named as it was built, and its bonds show what it became. Only a few of the added and near atoms have a hole. Most near ones were picked for a bond to an added atom or for the largest change of their potential in our DFT code, so they aren't typical. Each charge has the spin that a search for lower electronic states found in our DFT code, and keeps it with the hole. Of the charges that stayed at the defect, those given are up to three that HSE06 has lowest as the Fermi level crosses the gap of amorphous HfO₂, with the one at its top, and the neutral one of a bare O vacancy. None under −4 was tried, and those over +4 only for some impurities and added protons. The defect's own images are removed by that model too, with static permittivities, and its cell is lined up with the clean stack at the far atoms. Each binding energy is calculated as a difference from the same line in a gas, and put on an absolute scale by the measured O 1s at 539.9 eV in H₂O (as given in Huang, J. Chem. Theory Comput., 20, 7990, 2024). A shift uses no measured value. The valence edge of amorphous HfO₂ is its bulk's, at the layer's middle in the clean stack, in each functional's own bands, and a crystal's includes spin–orbit coupling. Its distance from this cell's last filled level is our DFT code's, with r²SCAN's for PBEsol. A measurement from the Fermi level is higher by that level's height over the edge. Against measurements, this study's HSE06 values (r²SCAN's at metals) were off on average by 0.32 eV (28.4%) in 55 shifts of atoms at interfaces or defects (with the right sign in 50 of the 51 of 0.3 eV or more), 0.33 eV (12.1%) in 16 shifts between layers (with the right sign in 16 of the 16 of 0.3 eV or more) and 0.42 eV (42% of a typical shift of 1 eV) in 38 lines counted from another element's or from a metal's Fermi level. Our marks are 25% with nine right signs in ten for each of the first two groups, and 0.5 eV for the third. By those, the first misses. Without GeO₂'s values, whose miss led us to change Ge's PAW file, the first group was 0.29 eV (26.6%) off, and the first misses. 49 more measured values have no calculated one. A measured peak's assignment to a bonding is itself often inferred, and some were measured on another shell, as Ga's and Ge's 3d. Of the shifts in the first two groups, O's 12 were 0.50 eV (32.1%) off. As a test of the frozen core, HSE06's shifts between gas molecules were set against all-electron ΔSCF in PySCF: O 1s was, on average over 15 shifts, 0.02 eV (1%) off. Each value is one atom's, in one small model, and atoms of one bonding differ by a few tenths of an eV in a glass. The core is frozen but for the hole."}, {"for": ["100%: a vacancy of O (built at O80), 2.8 Å into the amorphous ZrO₂ from interface 1: O161, 5.0 Å from the defect's centre, with bonds to two Zr and one Si", "100%: a vacancy of O (built at O80), 2.8 Å into the amorphous ZrO₂ from interface 1: O210, 3.3 Å from the defect's centre, with bonds to three Zr", "100%: a vacancy of O (built at O80), 2.8 Å into the amorphous ZrO₂ from interface 1: O222, 1.5 Å from the defect's centre, with bonds to three Zr"], "about": "XPS binding energies by ΔSCF in VASP 6.6.1, with plane waves to 420 eV and PAW potentials, in the screened hybrid HSE06, the meta-GGA r²SCAN and the GGA PBEsol, each self-consistent. A binding energy is the total energy with one core electron taken from one atom, less the ground state's, with the atoms held. The valence electrons relax about the hole. The hole is spherical and has no spin, and the other core electrons are frozen, so there are no multiplets, spin–orbit splittings, satellites or widths. The structures were relaxed beforehand in our DFT code's HSE06. The runs have the one k-point (¼, ¼, ¼). The electron leaves the cell, and the hole's periodic images are removed by this study's own solution of Komsa and Pasquarello's model, with the layers' calculated optical permittivities. That leaves a lone hole at its nearest interface, with the thick layer on each side going on for ever, and with any layer of under 8.5 Å between them as it is. No layer has free carriers. The defect has the lowest form that a search found near its site, from starts that were built by rule or proposed by learned potentials. It's named as it was built, and its bonds show what it became. Only a few of the added and near atoms have a hole. Most near ones were picked for a bond to an added atom or for the largest change of their potential in our DFT code, so they aren't typical. Each charge has the spin that a search for lower electronic states found in our DFT code, and keeps it with the hole. Of the charges that stayed at the defect, those given are up to three that HSE06 has lowest as the Fermi level crosses the gap of amorphous ZrO₂, with the one at its top, and the neutral one of a bare O vacancy. None under −4 was tried, and those over +4 only for some impurities and added protons. The defect's own images are removed by that model too, with static permittivities, and its cell is lined up with the clean stack at the far atoms. Each binding energy is calculated as a difference from the same line in a gas, and put on an absolute scale by the measured O 1s at 539.9 eV in H₂O (as given in Huang, J. Chem. Theory Comput., 20, 7990, 2024). A shift uses no measured value. The valence edge of amorphous ZrO₂ is its bulk's, at the layer's middle in the clean stack, in each functional's own bands, and a crystal's includes spin–orbit coupling. Its distance from this cell's last filled level is our DFT code's, with r²SCAN's for PBEsol. A measurement from the Fermi level is higher by that level's height over the edge. Against measurements, this study's HSE06 values (r²SCAN's at metals) were off on average by 0.32 eV (28.4%) in 55 shifts of atoms at interfaces or defects (with the right sign in 50 of the 51 of 0.3 eV or more), 0.33 eV (12.1%) in 16 shifts between layers (with the right sign in 16 of the 16 of 0.3 eV or more) and 0.42 eV (42% of a typical shift of 1 eV) in 38 lines counted from another element's or from a metal's Fermi level. Our marks are 25% with nine right signs in ten for each of the first two groups, and 0.5 eV for the third. By those, the first misses. Without GeO₂'s values, whose miss led us to change Ge's PAW file, the first group was 0.29 eV (26.6%) off, and the first misses. 49 more measured values have no calculated one. A measured peak's assignment to a bonding is itself often inferred, and some were measured on another shell, as Ga's and Ge's 3d. Of the shifts in the first two groups, O's 12 were 0.50 eV (32.1%) off. As a test of the frozen core, HSE06's shifts between gas molecules were set against all-electron ΔSCF in PySCF: O 1s was, on average over 15 shifts, 0.02 eV (1%) off. Each value is one atom's, in one small model, and atoms of one bonding differ by a few tenths of an eV in a glass. The core is frozen but for the hole."}, {"for": ["50%: a vacancy of O (built at O80), 2.7 Å into the amorphous Hf₀.₅Zr₀.₅O₂ from interface 1: O210, 3.6 Å from the defect's centre, with bonds to one Hf and one Zr", "50%: a vacancy of O (built at O80), 2.7 Å into the amorphous Hf₀.₅Zr₀.₅O₂ from interface 1: O79, 2.0 Å from the defect's centre, with bonds to two Zr and one Hf"], "about": "XPS binding energies by ΔSCF in VASP 6.6.1, with plane waves to 420 eV and PAW potentials, in the screened hybrid HSE06, the meta-GGA r²SCAN and the GGA PBEsol, each self-consistent. A binding energy is the total energy with one core electron taken from one atom, less the ground state's, with the atoms held. The valence electrons relax about the hole. The hole is spherical and has no spin, and the other core electrons are frozen, so there are no multiplets, spin–orbit splittings, satellites or widths. The structures were relaxed beforehand in our DFT code's HSE06. The runs have the one k-point (¼, ¼, ¼). The electron leaves the cell, and the hole's periodic images are removed by this study's own solution of Komsa and Pasquarello's model, with the layers' calculated optical permittivities. That leaves a lone hole at its nearest interface, with the thick layer on each side going on for ever, and with any layer of under 8.5 Å between them as it is. No layer has free carriers. The defect has the lowest form that a search found near its site, from starts that were built by rule or proposed by learned potentials. It's named as it was built, and its bonds show what it became. Only a few of the added and near atoms have a hole. Most near ones were picked for a bond to an added atom or for the largest change of their potential in our DFT code, so they aren't typical. Each charge has the spin that a search for lower electronic states found in our DFT code, and keeps it with the hole. Of the charges that stayed at the defect, those given are up to three that HSE06 has lowest as the Fermi level crosses the gap of amorphous Hf₀.₅Zr₀.₅O₂, with the one at its top, and the neutral one of a bare O vacancy. None under −4 was tried, and those over +4 only for some impurities and added protons. The defect's own images are removed by that model too, with static permittivities, and its cell is lined up with the clean stack at the far atoms. Each binding energy is calculated as a difference from the same line in a gas, and put on an absolute scale by the measured O 1s at 539.9 eV in H₂O (as given in Huang, J. Chem. Theory Comput., 20, 7990, 2024). A shift uses no measured value. The valence edge of amorphous Hf₀.₅Zr₀.₅O₂ is its bulk's, at the layer's middle in the clean stack, in each functional's own bands, and a crystal's includes spin–orbit coupling. Its distance from this cell's last filled level is our DFT code's, with r²SCAN's for PBEsol. A measurement from the Fermi level is higher by that level's height over the edge. Against measurements, this study's HSE06 values (r²SCAN's at metals) were off on average by 0.32 eV (28.4%) in 55 shifts of atoms at interfaces or defects (with the right sign in 50 of the 51 of 0.3 eV or more), 0.33 eV (12.1%) in 16 shifts between layers (with the right sign in 16 of the 16 of 0.3 eV or more) and 0.42 eV (42% of a typical shift of 1 eV) in 38 lines counted from another element's or from a metal's Fermi level. Our marks are 25% with nine right signs in ten for each of the first two groups, and 0.5 eV for the third. By those, the first misses. Without GeO₂'s values, whose miss led us to change Ge's PAW file, the first group was 0.29 eV (26.6%) off, and the first misses. 49 more measured values have no calculated one. A measured peak's assignment to a bonding is itself often inferred, and some were measured on another shell, as Ga's and Ge's 3d. Of the shifts in the first two groups, O's 12 were 0.50 eV (32.1%) off. As a test of the frozen core, HSE06's shifts between gas molecules were set against all-electron ΔSCF in PySCF: O 1s was, on average over 15 shifts, 0.02 eV (1%) off. Each value is one atom's, in one small model, and atoms of one bonding differ by a few tenths of an eV in a glass. The core is frozen but for the hole."}], "members": [{"member": "0%: a vacancy of O (built at O80), 2.7 Å into the amorphous HfO₂ from interface 1: O191, 2.4 Å from the defect's centre, with bonds to two Hf and one Si", "HSE06": -0.07, "r²SCAN": -0.06, "PBEsol": -0.03}, {"member": "0%: a vacancy of O (built at O80), 2.7 Å into the amorphous HfO₂ from interface 1: O79, 2.0 Å from the defect's centre, with bonds to three Hf", "HSE06": 0.1, "r²SCAN": 0.12, "PBEsol": 0.15}, {"member": "100%: a vacancy of O (built at O80), 2.8 Å into the amorphous ZrO₂ from interface 1: O161, 5.0 Å from the defect's centre, with bonds to two Zr and one Si", "note": "With the defect in charge 0, Zr24 lies 1.6 Å from its own site in the clean stack; O222 lies 1.4 Å from its own site in the clean stack; 12 bonds beyond the defect's own atoms have formed or broken, so the changes include a rearrangement of the stack.", "HSE06": 0.5, "r²SCAN": 0.5}, {"member": "100%: a vacancy of O (built at O80), 2.8 Å into the amorphous ZrO₂ from interface 1: O210, 3.3 Å from the defect's centre, with bonds to three Zr", "note": "With the defect in charge 0, Zr24 lies 1.6 Å from its own site in the clean stack; O222 lies 1.4 Å from its own site in the clean stack; 12 bonds beyond the defect's own atoms have formed or broken, so the changes include a rearrangement of the stack."}, {"member": "100%: a vacancy of O (built at O80), 2.8 Å into the amorphous ZrO₂ from interface 1: O222, 1.5 Å from the defect's centre, with bonds to three Zr", "note": "With the defect in charge 0, Zr24 lies 1.6 Å from its own site in the clean stack; O222 lies 1.4 Å from its own site in the clean stack; 12 bonds beyond the defect's own atoms have formed or broken, so the changes include a rearrangement of the stack."}, {"member": "50%: a vacancy of O (built at O80), 2.7 Å into the amorphous Hf₀.₅Zr₀.₅O₂ from interface 1: O210, 3.6 Å from the defect's centre, with bonds to one Hf and one Zr", "HSE06": 0.22, "r²SCAN": 0.21, "PBEsol": 0.2}, {"member": "50%: a vacancy of O (built at O80), 2.7 Å into the amorphous Hf₀.₅Zr₀.₅O₂ from interface 1: O79, 2.0 Å from the defect's centre, with bonds to two Zr and one Hf", "HSE06": 0.16, "r²SCAN": 0.18, "PBEsol": 0.21}]}, {"quantity": "the change that the defect makes in an atom's Zr 3d binding energy, in eV, with the defect in charge +2", "methods_and_checks": [{"for": ["100%: a vacancy of O (built at O80), 2.8 Å into the amorphous ZrO₂ from interface 1: Zr24, 2.7 Å from the defect's centre, with bonds to seven O"], "about": "XPS binding energies by ΔSCF in VASP 6.6.1, with plane waves to 420 eV and PAW potentials, in the screened hybrid HSE06, the meta-GGA r²SCAN and the GGA PBEsol, each self-consistent. A binding energy is the total energy with one core electron taken from one atom, less the ground state's, with the atoms held. The valence electrons relax about the hole. The hole is spherical and has no spin, and the other core electrons are frozen, so there are no multiplets, spin–orbit splittings, satellites or widths. The structures were relaxed beforehand in our DFT code's HSE06. The runs have the one k-point (¼, ¼, ¼). The electron leaves the cell, and the hole's periodic images are removed by this study's own solution of Komsa and Pasquarello's model, with the layers' calculated optical permittivities. That leaves a lone hole at its nearest interface, with the thick layer on each side going on for ever, and with any layer of under 8.5 Å between them as it is. No layer has free carriers. The defect has the lowest form that a search found near its site, from starts that were built by rule or proposed by learned potentials. It's named as it was built, and its bonds show what it became. Only a few of the added and near atoms have a hole. Most near ones were picked for a bond to an added atom or for the largest change of their potential in our DFT code, so they aren't typical. Each charge has the spin that a search for lower electronic states found in our DFT code, and keeps it with the hole. Of the charges that stayed at the defect, those given are up to three that HSE06 has lowest as the Fermi level crosses the gap of amorphous ZrO₂, with the one at its top, and the neutral one of a bare O vacancy. None under −4 was tried, and those over +4 only for some impurities and added protons. The defect's own images are removed by that model too, with static permittivities, and its cell is lined up with the clean stack at the far atoms. Each binding energy is calculated as a difference from the same line in a gas. A shift uses no measured value. The valence edge of amorphous ZrO₂ is its bulk's, at the layer's middle in the clean stack, in each functional's own bands, and a crystal's includes spin–orbit coupling. Its distance from this cell's last filled level is our DFT code's, with r²SCAN's for PBEsol. A measurement from the Fermi level is higher by that level's height over the edge. Against measurements, this study's HSE06 values (r²SCAN's at metals) were off on average by 0.32 eV (28.4%) in 55 shifts of atoms at interfaces or defects (with the right sign in 50 of the 51 of 0.3 eV or more), 0.33 eV (12.1%) in 16 shifts between layers (with the right sign in 16 of the 16 of 0.3 eV or more) and 0.42 eV (42% of a typical shift of 1 eV) in 38 lines counted from another element's or from a metal's Fermi level. Our marks are 25% with nine right signs in ten for each of the first two groups, and 0.5 eV for the third. By those, the first misses. Without GeO₂'s values, whose miss led us to change Ge's PAW file, the first group was 0.29 eV (26.6%) off, and the first misses. 49 more measured values have no calculated one. A measured peak's assignment to a bonding is itself often inferred, and some were measured on another shell, as Ga's and Ge's 3d. As a test of the frozen core, HSE06's shifts between gas molecules were set against all-electron ΔSCF in PySCF: Zr 3d was, in one shift, 0.09 eV (4%) too large. Each value is one atom's, in one small model, and atoms of one bonding differ by a few tenths of an eV in a glass. The core is frozen but for the hole."}, {"for": ["50%: a vacancy of O (built at O80), 2.7 Å into the amorphous Hf₀.₅Zr₀.₅O₂ from interface 1: Zr3, 1.8 Å from the defect's centre, with bonds to six O"], "about": "XPS binding energies by ΔSCF in VASP 6.6.1, with plane waves to 420 eV and PAW potentials, in the screened hybrid HSE06, the meta-GGA r²SCAN and the GGA PBEsol, each self-consistent. A binding energy is the total energy with one core electron taken from one atom, less the ground state's, with the atoms held. The valence electrons relax about the hole. The hole is spherical and has no spin, and the other core electrons are frozen, so there are no multiplets, spin–orbit splittings, satellites or widths. The structures were relaxed beforehand in our DFT code's HSE06. The runs have the one k-point (¼, ¼, ¼). The electron leaves the cell, and the hole's periodic images are removed by this study's own solution of Komsa and Pasquarello's model, with the layers' calculated optical permittivities. That leaves a lone hole at its nearest interface, with the thick layer on each side going on for ever, and with any layer of under 8.5 Å between them as it is. No layer has free carriers. The defect has the lowest form that a search found near its site, from starts that were built by rule or proposed by learned potentials. It's named as it was built, and its bonds show what it became. Only a few of the added and near atoms have a hole. Most near ones were picked for a bond to an added atom or for the largest change of their potential in our DFT code, so they aren't typical. Each charge has the spin that a search for lower electronic states found in our DFT code, and keeps it with the hole. Of the charges that stayed at the defect, those given are up to three that HSE06 has lowest as the Fermi level crosses the gap of amorphous Hf₀.₅Zr₀.₅O₂, with the one at its top, and the neutral one of a bare O vacancy. None under −4 was tried, and those over +4 only for some impurities and added protons. The defect's own images are removed by that model too, with static permittivities, and its cell is lined up with the clean stack at the far atoms. Each binding energy is calculated as a difference from the same line in a gas. A shift uses no measured value. The valence edge of amorphous Hf₀.₅Zr₀.₅O₂ is its bulk's, at the layer's middle in the clean stack, in each functional's own bands, and a crystal's includes spin–orbit coupling. Its distance from this cell's last filled level is our DFT code's, with r²SCAN's for PBEsol. A measurement from the Fermi level is higher by that level's height over the edge. Against measurements, this study's HSE06 values (r²SCAN's at metals) were off on average by 0.32 eV (28.4%) in 55 shifts of atoms at interfaces or defects (with the right sign in 50 of the 51 of 0.3 eV or more), 0.33 eV (12.1%) in 16 shifts between layers (with the right sign in 16 of the 16 of 0.3 eV or more) and 0.42 eV (42% of a typical shift of 1 eV) in 38 lines counted from another element's or from a metal's Fermi level. Our marks are 25% with nine right signs in ten for each of the first two groups, and 0.5 eV for the third. By those, the first misses. Without GeO₂'s values, whose miss led us to change Ge's PAW file, the first group was 0.29 eV (26.6%) off, and the first misses. 49 more measured values have no calculated one. A measured peak's assignment to a bonding is itself often inferred, and some were measured on another shell, as Ga's and Ge's 3d. As a test of the frozen core, HSE06's shifts between gas molecules were set against all-electron ΔSCF in PySCF: Zr 3d was, in one shift, 0.09 eV (4%) too large. Each value is one atom's, in one small model, and atoms of one bonding differ by a few tenths of an eV in a glass. The core is frozen but for the hole."}], "members": [{"member": "100%: a vacancy of O (built at O80), 2.8 Å into the amorphous ZrO₂ from interface 1: Zr24, 2.7 Å from the defect's centre, with bonds to seven O", "note": "With the defect in charge +2, O222 lies 1.3 Å from its own site in the clean stack; 15 bonds beyond the defect's own atoms have formed or broken, so the changes include a rearrangement of the stack."}, {"member": "50%: a vacancy of O (built at O80), 2.7 Å into the amorphous Hf₀.₅Zr₀.₅O₂ from interface 1: Zr3, 1.8 Å from the defect's centre, with bonds to six O", "note": "With the defect in charge +2, Zr3 lies 1.5 Å from its own site in the clean stack; 14 bonds beyond the defect's own atoms have formed or broken, so the changes include a rearrangement of the stack."}]}, {"quantity": "the change that the defect makes in an atom's Zr 3d binding energy, in eV, with the defect in charge 0", "methods_and_checks": [{"for": ["100%: a vacancy of O (built at O80), 2.8 Å into the amorphous ZrO₂ from interface 1: Zr24, 3.0 Å from the defect's centre, with bonds to seven O"], "about": "XPS binding energies by ΔSCF in VASP 6.6.1, with plane waves to 420 eV and PAW potentials, in the screened hybrid HSE06, the meta-GGA r²SCAN and the GGA PBEsol, each self-consistent. A binding energy is the total energy with one core electron taken from one atom, less the ground state's, with the atoms held. The valence electrons relax about the hole. The hole is spherical and has no spin, and the other core electrons are frozen, so there are no multiplets, spin–orbit splittings, satellites or widths. The structures were relaxed beforehand in our DFT code's HSE06. The runs have the one k-point (¼, ¼, ¼). The electron leaves the cell, and the hole's periodic images are removed by this study's own solution of Komsa and Pasquarello's model, with the layers' calculated optical permittivities. That leaves a lone hole at its nearest interface, with the thick layer on each side going on for ever, and with any layer of under 8.5 Å between them as it is. No layer has free carriers. The defect has the lowest form that a search found near its site, from starts that were built by rule or proposed by learned potentials. It's named as it was built, and its bonds show what it became. Only a few of the added and near atoms have a hole. Most near ones were picked for a bond to an added atom or for the largest change of their potential in our DFT code, so they aren't typical. Each charge has the spin that a search for lower electronic states found in our DFT code, and keeps it with the hole. Of the charges that stayed at the defect, those given are up to three that HSE06 has lowest as the Fermi level crosses the gap of amorphous ZrO₂, with the one at its top, and the neutral one of a bare O vacancy. None under −4 was tried, and those over +4 only for some impurities and added protons. The defect's own images are removed by that model too, with static permittivities, and its cell is lined up with the clean stack at the far atoms. Each binding energy is calculated as a difference from the same line in a gas. A shift uses no measured value. The valence edge of amorphous ZrO₂ is its bulk's, at the layer's middle in the clean stack, in each functional's own bands, and a crystal's includes spin–orbit coupling. Its distance from this cell's last filled level is our DFT code's, with r²SCAN's for PBEsol. A measurement from the Fermi level is higher by that level's height over the edge. Against measurements, this study's HSE06 values (r²SCAN's at metals) were off on average by 0.32 eV (28.4%) in 55 shifts of atoms at interfaces or defects (with the right sign in 50 of the 51 of 0.3 eV or more), 0.33 eV (12.1%) in 16 shifts between layers (with the right sign in 16 of the 16 of 0.3 eV or more) and 0.42 eV (42% of a typical shift of 1 eV) in 38 lines counted from another element's or from a metal's Fermi level. Our marks are 25% with nine right signs in ten for each of the first two groups, and 0.5 eV for the third. By those, the first misses. Without GeO₂'s values, whose miss led us to change Ge's PAW file, the first group was 0.29 eV (26.6%) off, and the first misses. 49 more measured values have no calculated one. A measured peak's assignment to a bonding is itself often inferred, and some were measured on another shell, as Ga's and Ge's 3d. As a test of the frozen core, HSE06's shifts between gas molecules were set against all-electron ΔSCF in PySCF: Zr 3d was, in one shift, 0.09 eV (4%) too large. Each value is one atom's, in one small model, and atoms of one bonding differ by a few tenths of an eV in a glass. The core is frozen but for the hole."}, {"for": ["50%: a vacancy of O (built at O80), 2.7 Å into the amorphous Hf₀.₅Zr₀.₅O₂ from interface 1: Zr3, 1.9 Å from the defect's centre, with bonds to five O and one Hf"], "about": "XPS binding energies by ΔSCF in VASP 6.6.1, with plane waves to 420 eV and PAW potentials, in the screened hybrid HSE06, the meta-GGA r²SCAN and the GGA PBEsol, each self-consistent. A binding energy is the total energy with one core electron taken from one atom, less the ground state's, with the atoms held. The valence electrons relax about the hole. The hole is spherical and has no spin, and the other core electrons are frozen, so there are no multiplets, spin–orbit splittings, satellites or widths. The structures were relaxed beforehand in our DFT code's HSE06. The runs have the one k-point (¼, ¼, ¼). The electron leaves the cell, and the hole's periodic images are removed by this study's own solution of Komsa and Pasquarello's model, with the layers' calculated optical permittivities. That leaves a lone hole at its nearest interface, with the thick layer on each side going on for ever, and with any layer of under 8.5 Å between them as it is. No layer has free carriers. The defect has the lowest form that a search found near its site, from starts that were built by rule or proposed by learned potentials. It's named as it was built, and its bonds show what it became. Only a few of the added and near atoms have a hole. Most near ones were picked for a bond to an added atom or for the largest change of their potential in our DFT code, so they aren't typical. Each charge has the spin that a search for lower electronic states found in our DFT code, and keeps it with the hole. Of the charges that stayed at the defect, those given are up to three that HSE06 has lowest as the Fermi level crosses the gap of amorphous Hf₀.₅Zr₀.₅O₂, with the one at its top, and the neutral one of a bare O vacancy. None under −4 was tried, and those over +4 only for some impurities and added protons. The defect's own images are removed by that model too, with static permittivities, and its cell is lined up with the clean stack at the far atoms. Each binding energy is calculated as a difference from the same line in a gas. A shift uses no measured value. The valence edge of amorphous Hf₀.₅Zr₀.₅O₂ is its bulk's, at the layer's middle in the clean stack, in each functional's own bands, and a crystal's includes spin–orbit coupling. Its distance from this cell's last filled level is our DFT code's, with r²SCAN's for PBEsol. A measurement from the Fermi level is higher by that level's height over the edge. Against measurements, this study's HSE06 values (r²SCAN's at metals) were off on average by 0.32 eV (28.4%) in 55 shifts of atoms at interfaces or defects (with the right sign in 50 of the 51 of 0.3 eV or more), 0.33 eV (12.1%) in 16 shifts between layers (with the right sign in 16 of the 16 of 0.3 eV or more) and 0.42 eV (42% of a typical shift of 1 eV) in 38 lines counted from another element's or from a metal's Fermi level. Our marks are 25% with nine right signs in ten for each of the first two groups, and 0.5 eV for the third. By those, the first misses. Without GeO₂'s values, whose miss led us to change Ge's PAW file, the first group was 0.29 eV (26.6%) off, and the first misses. 49 more measured values have no calculated one. A measured peak's assignment to a bonding is itself often inferred, and some were measured on another shell, as Ga's and Ge's 3d. As a test of the frozen core, HSE06's shifts between gas molecules were set against all-electron ΔSCF in PySCF: Zr 3d was, in one shift, 0.09 eV (4%) too large. Each value is one atom's, in one small model, and atoms of one bonding differ by a few tenths of an eV in a glass. The core is frozen but for the hole."}], "members": [{"member": "100%: a vacancy of O (built at O80), 2.8 Å into the amorphous ZrO₂ from interface 1: Zr24, 3.0 Å from the defect's centre, with bonds to seven O", "note": "With the defect in charge 0, Zr24 lies 1.6 Å from its own site in the clean stack; O222 lies 1.4 Å from its own site in the clean stack; 12 bonds beyond the defect's own atoms have formed or broken, so the changes include a rearrangement of the stack."}, {"member": "50%: a vacancy of O (built at O80), 2.7 Å into the amorphous Hf₀.₅Zr₀.₅O₂ from interface 1: Zr3, 1.9 Å from the defect's centre, with bonds to five O and one Hf", "HSE06": -1.3, "r²SCAN": -1.14, "PBEsol": -0.96}]}]}